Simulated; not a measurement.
{"material": "amorphous Zr₅₀Bi₂₈Ti₂₂ oxide", "nominal_atomic_percent": {"Bi": 9.79, "O": 65.03, "Ti": 7.69, "Zr": 17.48}, "how_its_cells_were_made": "The learned potential PET-MAD-S 1.6 cooled 6 melts of about 102 atoms (starting temperature 3700 to 4300 K) at 82 to 95 K/ps, with its pressure corrected to DFT's, to 45% of their starting temperature, and then to 300 K in a few ps. VASP, in r²SCAN+rVV10 without spin, then relaxed each glass's atoms and volume at 0 K. Springs kept the hot anions from pairing. So fast a quench leaves more disorder than a real glass has, and the composition may really crystallise or unmix.", "cell": "Number 1 of 6. One cell's values scatter about the glass's.", "atoms_in_the_cell": {"Bi": 10, "O": 67, "Ti": 8, "Zr": 18}, "structure": {"method": "A learned potential's quench, last relaxed in r²SCAN+rVV10 by our DFT code.", "cubic_cell_side_angstrom": 11.169, "positions_angstrom": {"Bi": [[4.75, 5.83, 4.34], [6.33, 4.1, 1.01], [4.47, 8.72, 1.65], [5.59, 3.65, 7.18], [11.0, 4.24, 6.44], [1.04, 0.65, 6.12], [4.9, 6.45, 10.17], [3.0, 9.12, 4.64], [10.35, 5.14, 1.29], [5.28, 0.5, 10.83]], "O": [[0.22, 5.66, 4.85], [3.18, 2.1, 3.42], [1.06, 8.23, 4.58], [3.57, 7.07, 2.75], [6.53, 5.19, 5.93], [5.25, 9.41, 6.03], [1.33, 0.1, 3.95], [7.29, 0.43, 3.58], [1.44, 10.96, 8.68], [7.03, 2.33, 1.85], [0.72, 0.77, 1.45], [4.91, 2.54, 10.34], [11.08, 6.75, 10.82], [9.35, 0.95, 1.73], [1.32, 4.72, 2.16], [9.84, 5.15, 8.61], [3.23, 10.98, 11.05], [4.54, 7.25, 8.07], [6.86, 5.51, 2.71], [10.89, 8.97, 8.22], [9.63, 9.76, 10.76], [10.46, 9.61, 2.6], [4.38, 10.23, 8.48], [2.94, 4.65, 3.97], [3.52, 4.92, 8.93], [3.81, 8.19, 10.85], [9.09, 9.27, 5.16], [2.66, 9.72, 2.26], [3.68, 4.49, 6.34], [3.58, 4.71, 0.63], [3.11, 6.92, 5.45], [1.99, 7.71, 8.68], [0.98, 5.65, 7.57], [4.76, 0.78, 1.76], [1.56, 2.46, 9.6], [2.63, 10.34, 6.3], [10.67, 3.49, 11.02], [4.99, 0.04, 4.51], [4.92, 2.4, 5.43], [9.7, 11.08, 8.0], [6.67, 8.41, 3.43], [5.84, 1.29, 7.74], [8.88, 6.62, 3.66], [8.33, 4.58, 0.21], [6.5, 7.61, 9.45], [8.96, 7.57, 9.0], [0.23, 7.14, 2.39], [9.32, 3.69, 3.11], [9.92, 1.12, 4.18], [7.35, 7.89, 6.84], [6.43, 7.45, 0.84], [7.21, 4.81, 8.79], [0.94, 9.41, 10.7], [2.9, 1.64, 6.63], [4.9, 3.76, 2.73], [9.95, 7.28, 6.65], [8.94, 7.71, 1.1], [1.23, 2.82, 5.25], [9.01, 4.95, 6.04], [2.39, 2.47, 0.88], [8.63, 2.62, 7.87], [7.27, 2.85, 4.37], [10.5, 0.9, 10.35], [7.32, 10.29, 0.47], [7.92, 1.48, 10.18], [7.53, 10.73, 6.51], [7.45, 9.87, 8.89]], "Ti": [[11.0, 10.49, 9.32], [8.56, 1.94, 3.21], [10.87, 0.15, 2.93], [7.55, 7.26, 2.34], [8.75, 0.26, 0.16], [3.03, 3.03, 5.19], [2.97, 3.81, 2.13], [0.58, 2.04, 11.05]], "Zr": [[11.09, 7.01, 8.79], [10.28, 7.72, 4.67], [10.92, 8.48, 0.92], [1.63, 6.29, 3.58], [2.89, 6.26, 7.42], [7.85, 8.52, 10.62], [6.92, 10.03, 4.74], [7.83, 0.85, 8.12], [2.67, 0.54, 2.05], [3.18, 3.44, 10.25], [5.84, 8.85, 7.9], [8.83, 3.73, 9.59], [8.14, 6.12, 7.53], [5.57, 1.79, 3.45], [8.05, 4.72, 4.31], [4.48, 0.32, 6.52], [9.01, 9.17, 7.29], [2.68, 9.56, 9.55]]}}, "density": {"method": "The volume that VASP's r²SCAN+rVV10 gave after the learned potential's quench.", "known_error": "It was 4% from the measured density (root mean square) in 45 oxide glasses and dense films.", "g_per_cm3": 6.18}, "thermal_conductivity": {"method": "Calculated by the harmonic theory of Allen and Feldman, in r²SCAN+rVV10 without spin, by our plane-wave PAW DFT code. That relaxed the cell's atoms again at its volume, to 0.003 eV/Å, and found its force constants by perturbation theory, at 500 eV and Γ. They were interpolated to 4×4×4 wavevectors, with the long-ranged forces of the Born charges. A mode's diffusivity sums its couplings to the others by the heat flux, and we gave that sum's delta function a Gaussian's standard deviation of 1 meV, which is four spacings of the lower half of the modes. The modes have Bose–Einstein statistics, and the structure is frozen at every temperature. Anharmonicity, the long free paths of sound waves, any electrons' heat and a film's interfaces are left out.", "known_error": "It usually reads low, and it failed its check on films. For about 55 bulk oxide glasses at room temperature, it gave a median 0.8 of the measured value, and 0.65 to 1.1 for eight in ten. About a quarter of those were measured as diffusivities, which we multiplied by our own heat capacities. For 19 oxide and nitride films the median was 0.8 too, but that range was 0.5 to 1.6, and it predicted the changes between one laboratory's films no better than assuming none. In–Zn and In–Ga–Zn oxides read 0.45 to 0.75, and no oxide of Hf or Zr could be checked. Other temperatures are nearly unchecked, and the cold values can be much lower still, as Si₃N₄'s was at 100 K.", "cautions": ["Some of these results are doubtful; see the notes after them."], "at_300_k_w_per_m_k": 0.814, "along_x_y_and_z_at_300_k_w_per_m_k": [0.861, 0.803, 0.777], "by_temperature_w_per_m_k": {"100 K": 0.386, "150 K": 0.549, "200 K": 0.669, "250 K": 0.754, "300 K": 0.814, "400 K": 0.887, "500 K": 0.928, "600 K": 0.952}, "notes_on_the_results": {"cautions": ["In this cell, some interpolated modes away from Γ are imaginary, and are left out."]}}, "dielectric_response": {"method": "Perturbation theory in r²SCAN+rVV10 by our DFT code, on a shifted 2×2×2 mesh, with the ions' part from the harmonic modes at Γ. One soft mode can dominate that part in a cell.", "known_error": "These weren't themselves checked against measurements. In 356 oxide cells both constants were a median 2% above those of a method in VASP, whose static constant erred by about 25% against measured oxides. That one was 1.6 to 1.8 times too high for five of nine films with much La or Zr, and only 0.4 to 0.6 of the four highest measured constants, those of Nb₂O₅, SrTa₂O₆, LaLuO₃ and a bismuth borate.", "electronic_dielectric_constant": 5.04, "static_dielectric_constant": 29.7, "mean_born_charges_e": {"Bi": 4.34, "O": -2.63, "Ti": 4.84, "Zr": 5.23}}, "run_times": ["r²SCAN+rVV10 relaxation, perturbation theory with a field and Allen–Feldman sums in our DFT code (103 atoms): 693 s on 16 vCPUs (AMD EPYC)."]}